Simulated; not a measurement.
{"formula": "Ba2CoSi2O7", "space_group": "P-42_1m", "property": "vacancy", "of": {"defect": "Ba vacancy", "charge": 0}, "method": {"name": "r²SCAN+U (U = 2.3 eV on Co) supercell, relaxed in a fixed cell", "program": "dft", "known_error": ""}, "notes": ["It is in an antiferromagnetic supercell of 96 atoms that repeats every 11.7 Å.", "In the compound the chemical potential of Ba is at most its element's, and wherever it is lower, the vacancy costs less by as much.", "Only the neutral defect was calculated, though in a crystal with a gap a charged one may cost less.", "The remaining notes are on the crystal's structure and ground state.", "In our tests on oxides, the gap in r²SCAN with a U missed measured ones by 0.5 eV on average, and was about as often too wide as too narrow.", "r²SCAN+U can choose the wrong magnetic order, or give one to a crystal that really has none."], "values": {"formation_energy_with_its_atom_put_in_its_element_eV": 8.66, "element_as": "bcc Ba (space group Im-3m)", "change_of_net_moment_muB": 0.0}, "structure": {"cell": {"a": 8.239, "c": 5.415}, "sites": [["Ba", "4e", 0.1653, 0.6653, 0.4907], ["Co", "2a", 0, 0, 0], ["Si", "4e", 0.3636, 0.8636, 0.0419], ["O", "2c", 0, 0.5, 0.8632], ["O", "4e", 0.3602, 0.8602, 0.7459], ["O", "8f", 0.078, 0.1962, 0.8222]], "relaxed_in": "r²SCAN+U (U = 2.3 eV on Co)", "starting_structure": "a measured one from the Crystallography Open Database"}, "ground_state": {"method": "r²SCAN+U", "program": "dft", "energy_above_hull_meV_per_atom": 0, "magnetic_order": "antiferromagnetic"}, "notes_on_the_results": {"notes": ["Relaxing moves the nearest atoms: 8 O by between 0.05 Å inwards and 0.31 Å outwards.", "The crystal's gap in r²SCAN+U is 3.85 eV, and the vacancy leaves 2.0 empty states in it, about 0.6 eV above the valence band, and 2.0 empty states in it, about 1.4 eV above the valence band, and 4.0 empty states in it, about 1.8 eV above the valence band.", "If Ba's charge in the crystal is +2, as was assumed, its vacancy leaves two holes. A U can hold them on single atoms, so relaxations were started with them on chosen atoms, and with none chosen. In the lowest, they go mainly to 2 Co at 4.1 Å from the empty site. The moment within those atoms' spheres is 2.9 μB, against 2.5 in the crystal. Of the three starts, two ended in that state. The start with none chosen ended with them partly on 4 Co at 4.1 Å, 0.23 eV higher. No start put a lone hole on a single anion. Other placements may be lower.", "A learned potential (PET-OMat) gave DFT its first guess, and found no other low minimum by pushing the atoms around this vacancy. Two further starting structures for DFT had a new bond between two of the vacancy's anions. Those gave no clearly lower form."]}, "run_times": {"this_property": ["The learned potential PET-OMat, relaxations of a supercell with a vacancy (95 atoms, 1 defect position): 2.2 min on 16 vCPUs (Intel Xeon).", "r²SCAN+U relaxation in a fixed cell, 10 runs (9 k-points, spin-polarised): from 2.2 min (96 atoms, 5 steps) to 11 min (95 atoms, 21 steps) on 16 vCPUs (AMD EPYC), summing to 76 min.", "r²SCAN+U single point (24 atoms, 36 k-points, spin-polarised): 30 s on 4 vCPUs (AMD EPYC).", "r²SCAN+U single point, 2 runs (spin-polarised): 13 s (24 atoms, 64 k-points) and 2.1 min (95 atoms, 16 k-points) on 16 vCPUs (AMD EPYC).", "Together these used 21 vCPU-hours.", "Its runs, timed or not, include those on the perfect crystal, but not any shared ones behind its element's energy."]}}